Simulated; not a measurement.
{"formula": "Fe3SnGe2", "space_group": "P6/mmm", "property": "relaxed structure and formation energy", "method": {"name": "r²SCAN", "program": "dft", "known_error": "On magnetic metals in our tests, it missed measured formation enthalpies by 0.08 eV per atom and volumes by 2% on average. Its competing phases and elements may have used one too. Put on one zero, their energies agreed within 0.13 meV per atom in nine of ten, but about one magnetic run in fifty ended in another state."}, "notes": ["A learned potential took the relaxation's first steps, and DFT finished it. No distortion of lower symmetry was looked for, except any that an order of spins or orbitals brings, so the crystal may be unstable against one.", "The values with spin–orbit coupling rest on a further run, with no atom moved and the spins started along c. All the others leave it out.", "The hull is built from a list of measured and predicted phases of these elements, in the same method. Most of those were relaxed by a learned potential and then loosely by DFT, which in a few left the potential's cell as it was.", "In our tests the cohesive energies of 22 transition metals missed by 0.4 eV per atom on average, and a compound carries its elements' errors in proportion.", "The states at the Fermi level are averaged over about 0.1 eV.", "Our list of phases has no other structure of this formula, so none was compared.", "r²SCAN puts the magnetic metals Cr, Fe and Co too low in energy beside many of their compounds, so one that has been made can seem unstable, most of all where that element is among its competing phases. In our tests, the formation energies of CoSb, Co₂P, Zr₂Co, HfCo₂, FeGe, FeSi and Cr₃Si lay about 0.1 to 0.2 eV per atom above measured ones, but those of Pt's alloys with Cr or Fe (CrPt₃, FePt, FePt₃ and Fe₃Pt) lay about as far below. r²SCAN puts grey tin, the reference for Sn, about 0.1 eV per atom too far below white tin, the metal (against the real difference in Mehl et al., arXiv:2010.07168). So a metal's formation energy can be about 0.1 eV too high for each Sn atom, as our fit to measured intermetallics also finds, with a wide scatter. That changes its energy above the hull only where elemental Sn is a competing phase.", "r²SCAN can give a metal moments that are too large, or that the real one lacks, and can choose the wrong order."], "structure": {"cell": {"a": 5.203, "c": 4.011}, "sites": [["Fe", "3f", 0.5, 0, 0], ["Sn", "1a", 0, 0, 0], ["Ge", "2d", "1/3", "2/3", 0.5]], "relaxed_in": "r²SCAN", "before_relaxation": {"source": "a calculated one from the Open Quantum Materials Database", "space_group": "P6/mmm", "cell": {"a": 5.168, "c": 3.95}, "sites": [["Fe", "3f", 0.5, 0, 0], ["Sn", "1a", 0, 0, 0], ["Ge", "2d", "1/3", "2/3", 0.5]]}}, "values": {"formation_energy_eV_per_atom": 0.044, "energy_above_hull_meV_per_atom": 95, "cohesive_energy_eV_per_atom": 4.12, "band_gap_eV": 0.0, "states_at_fermi_level_per_eV_per_atom": 0.37, "unenhanced_sommerfeld_coefficient_mJ_per_K2_per_mol_of_atoms": 0.88, "density_g_per_cm3": 7.62, "volume_Å3_per_atom": 15.67, "magnetic_order": "antiferromagnetic", "kind_of_order_is_decided_in_this_method": true, "net_moment_μB_per_formula_unit": 0.0, "formation_energy_with_spin_orbit_eV_per_atom": 0.044, "band_gap_with_spin_orbit_eV": 0.0, "states_at_fermi_level_with_spin_orbit_per_eV_per_atom": 0.37, "dimensions_of_bonding": 3, "is_polar": false, "nearest_neighbours_Å": {"Fe–Ge": 2.51, "Fe–Sn": 2.6}, "neighbours": {"Fe": "4 Ge at 2.51 Å, 4 Fe at 2.60 Å and 2 Sn at 2.60 Å", "Sn": "6 Fe at 2.60 Å", "Ge": "6 Fe at 2.51 Å and 3 Ge at 3.00 Å"}, "shortest_distances_of_other_pairs_Å": {"Sn–Ge": 3.61}, "lowest_mixture_of_other_formulas": [{"formula": "Fe3Ge", "space_group": "Pm-3m", "share_of_atoms": 0.667, "formation_energy_eV_per_atom": -0.075, "structure_is_from": "the Materials Project"}, {"formula": "Ge", "share_of_atoms": 0.167}, {"formula": "Sn", "share_of_atoms": 0.167}], "energy_above_that_mixture_meV_per_atom": 95}, "notes_on_the_results": {"notes": ["The formation energy is relative to ferromagnetic bcc Fe, grey Sn and diamond Ge."]}, "run_times": {"relaxation_and_ground_state": ["The learned potential PET-OMat, first guess at the structure, which DFT may not use (6 atoms): 8 s on 4 vCPUs (Intel Xeon).", "r²SCAN single point, 7 runs: from 7 s (6 atoms, 640 k-points, light settings) to 23 s (6 atoms, 640 k-points, spin-polarised, light settings) on 4 vCPUs, summing to 99 s.", "r²SCAN single point, 6 runs (12 atoms, spin-polarised): from 8 s (320 k-points, light settings) to 13 s (384 k-points, light settings) on 16 vCPUs (AMD EPYC), summing to 60 s.", "r²SCAN relaxation (6 atoms, 490 k-points, spin-polarised, 7 steps): 23 s on 4 vCPUs (AMD EPYC).", "r²SCAN relaxation, 5 runs (spin-polarised): from 11 s (12 atoms, 245 k-points, 5 steps) to 28 s (12 atoms, 256 k-points, 9 steps) on 16 vCPUs (AMD EPYC), summing to 93 s.", "r²SCAN single point with band energies (12 atoms, 600 k-points, bands at 125 k-points, spin-polarised): 16 s on 16 vCPUs (AMD EPYC).", "r²SCAN single point with density of states (12 atoms, 144 k-points, 1,152-point k-mesh for the density of states, spin-polarised): 13 s on 16 vCPUs (AMD EPYC).", "r²SCAN+SOC single point with density of states (12 atoms, 144 k-points, 1,152-point k-mesh for the density of states): 2.2 min on 16 vCPUs (AMD EPYC).", "Together these used 93 vCPU-minutes."]}}